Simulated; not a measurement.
{"formula": "VOCl", "space_group": "Pmmn", "property": "relaxed structure and ground state", "method": {"name": "LAK", "program": "VASP 6.6.1", "in_general": "The crystal is relaxed with density functional theory in VASP, a plane-wave PAW code, using LAK, a meta-GGA functional, with spin. DFT starts from a learned potential's guess (PET-MAD or PET-OMat) where that lies near the starting structure, and from the starting structure too where the guess goes far. A few collinear magnetic orders are tried wherever a moment survives, and the relaxation keeps the starting symmetry unless such an order lowers it. All this is at 0 K, for perfectly ordered crystals, without zero-point energy, spin–orbit coupling, a Hubbard U or long-range dispersion forces. VASP gives the energies, forces and stresses, and our own optimiser moves the atoms and the cell, with the stress corrected for the finite cutoff."}, "values": {"volume_Å3_per_atom": 16.9, "density_g_per_cm3": 3.35, "formation_energy_eV_per_atom": -2.34, "band_gap_eV": 1.18, "least_direct_gap_eV": 1.25, "magnetic_order": "antiferromagnetic", "net_spin_moment_μB_per_formula_unit": 0.0, "largest_atomic_spin_moment_μB": 1.52}, "structure": {"origin_choice": 2, "cell": {"a": 3.36, "b": 3.77, "c": 8.004}, "sites": [["V", "2a", 0.25, 0.25, 0.1168], ["O", "2b", 0.25, 0.75, 0.0443], ["Cl", "2b", 0.25, 0.75, 0.6704]], "relaxed_in": "LAK", "starting_structure": "a measured one from the Crystallography Open Database", "before_relaxation": {"space_group": "Pmmn", "origin_choice": 2, "cell": {"a": 3.3, "b": 3.78, "c": 7.91}, "sites": [["V", "2a", 0.25, 0.25, 0.1148], ["O", "2b", 0.25, 0.75, 0.0458], ["Cl", "2b", 0.25, 0.75, 0.6721]]}}, "measured": ["Measured at an unlisted temperature: a = 3.300 Å, b = 3.780 Å and c = 7.910 Å (Haase and Brauer, Acta Crystallographica B 31, 2521, 1975; COD 2106692). The relaxed volume is 2.8% larger. In the measured cell, the relaxed fractional coordinates put every atom within 0.02 Å of its measured place."], "notes_on_the_results": {"notes": ["Relaxed VOCl: space group Pmmn, 6 atoms in the primitive cell, 16.90 Å³ per atom, 3.35 g/cm³", "Neighbours: V has 4 O (2 at 1.97 and 2 at 2.12 Å) and 2 Cl at 2.39 Å. O has 4 V (2 at 1.97 and 2 at 2.12 Å). Cl has 2 V at 2.39 Å (89° apart). The shortest V–V distance is 3.14 Å.", "The strongest bonds, judged by their lengths, form layers, and the shortest contact between those is Cl–Cl at 3.72 Å.", "DFT ends in this structure both from the starting structure and from a learned potential's guess.", "Formation energy: −2.340 eV per atom, from bcc V (space group Im-3m, antiferromagnetic in LAK, unlike the real metal), O₂ molecules and Cl₂ molecules.", "Magnetism: antiferromagnetic, with no net moment. Spins are opposed in half of the V–V pairs at 3.14 Å and in all at 3.36 Å. The spins form alternating (110) layers, 2.5 Å apart. The pairs that O bridges at over 140° are V–O–V at 3.77 Å (146°), all opposed. The moments within atomic spheres, whose radii are about 0.4 of each atom's shortest bond and so grow with it, are V ±1.52 μB.", "This is the lowest state found from ten collinear starts. On the structure relaxed from parallel spins, rougher runs with fewer k-points give the states these energies in meV per V, by the share of V–V pairs that are opposed: this order (half at 3.15 Å, all at 3.38 Å, all at 3.77 Å and half at 6.60 Å), −8.4; half at 3.15 Å, half at 3.38 Å, all at 3.77 Å and half at 6.60 Å, −8.3; half at 3.15 Å, none at 3.38 Å, all at 3.77 Å and half at 6.60 Å, −4.8; 1/4 at 3.15 Å, half at 3.38 Å, half at 3.77 Å and 3/4 at 6.60 Å, −4.0; parallel, 0. With each relaxed and with the full k-points, this state lies 9.4 meV per V below parallel spins. In the rougher runs, another order has nearly this one's energy, and a gap in LAK that is about 0.4 eV narrower. The list leaves out further states, from −1.3 up.", "This order strains the crystal by up to 0.3%, which is averaged out in the structure above.", "Band gap (LAK): 1.18 eV, indirect. The least direct gap is 1.25 eV. That is in the zone of the magnetic cell, which is twice as large as the crystal's primitive cell and folds its bands."]}, "run_times": {"this_calculation": ["VASP, LAK single point, 15 runs: from 69 s (6 atoms, 108 k-points, spin-polarised, light settings) to 6.9 min (12 atoms, 54 k-points, spin-polarised, light settings) on 4 vCPUs, summing to 46 min.", "VASP, LAK single point, 2 runs (24 atoms, spin-polarised, light settings): 8.2 min (32 k-points) and 9.8 min (3×3×3 k-mesh) on 16 vCPUs (AMD EPYC).", "The learned potential PET-OMat, finite-difference Hessian to precondition DFT's relaxation, 7 runs: from 9 s (6 atoms) to 10 s (12 atoms) on 4 vCPUs (AMD EPYC), summing to 66 s.", "VASP, LAK relaxation, 6 runs (spin-polarised): from 3.1 min (6 atoms, 100 k-points, 3 steps) to 14 min (12 atoms, 108 k-points, 3 steps) on 16 vCPUs, summing to 43 min.", "VASP, LAK relaxation (6 atoms, 48 k-points, spin-polarised, 5 steps): 5.8 min on 4 vCPUs (Intel Xeon).", "VASP, LAK single point with band energies (12 atoms, 108 k-points, bands at 154 k-points, spin-polarised): 17 min on 16 vCPUs (Intel Xeon).", "Together these used 25 vCPU-hours."]}}